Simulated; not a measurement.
{"formula": "GeSi3O8", "space_group": "P3_221", "property": "point defect", "of": {"defect": "F on O's site", "site": ["O", "6c", 0.0582, 0.8527, 0.5585]}, "method": {"name": "HSE06 supercell at one k-point, with the atoms held where r²SCAN left them after a search in PBEsol, and corrected for its size", "program": "VASP 6.6.1, with our DFT code for the band gap and the permittivities, and pydefect 0.10.1 for the correction", "known_error": "Twenty donors' levels were 0.13 eV from measured ones on average, but the eight deeper than 0.1 eV were 0.3 off and the worst 1.2."}, "notes": ["Only the nearest neighbours are listed, so longer bonds may be left out.", "The remaining notes are on the crystal's structure and ground state.", "The gap in r²SCAN is typically 20 to 30% too narrow, by our tests."], "caution": "Some of these results are doubtful; see the notes after them.", "structure": {"cell": {"a": 9.877, "c": 5.465}, "sites": [["Ge", "3a", 0.2359, 0, "2/3"], ["Si", "3a", 0.7296, 0, "2/3"], ["Si", "6c", 0.232, 0.5026, 0.6811], ["O", "6c", 0.0582, 0.8527, 0.5585], ["O", "6c", 0.0658, 0.3701, 0.5717], ["O", "6c", 0.1408, 0.7072, 0.2306], ["O", "6c", 0.2095, 0.6407, 0.7957]], "relaxed_in": "r²SCAN", "starting_structure": "an ordered model of a disordered alloy, made by putting other elements into a structure from the Materials Project or the Crystallography Open Database and relaxing it with the learned potential PET-OMat"}, "values": {"host_band_gap_eV": 6.97, "stable_charges": [1, -1], "further_charges_may_be_stable": true, "transition_levels": [{"charges": "+1/-1", "above_valence_band_eV": 4.27, "below_conduction_band_eV": 2.7}]}, "ground_state": {"method": "r²SCAN", "program": "our DFT code", "energy_above_hull_meV_per_atom": 22, "magnetic_order": "none"}, "notes_on_the_results": {"notes": ["Charges from +1 to −1 were calculated, in a supercell of 72 atoms whose images lie 9.9 Å apart. There, at one mean-value k-point, away from Γ, VASP relaxed twelve defect structures with PBEsol, and then, with r²SCAN, the best at each charge that the defect held. A relaxation stops, often at its first step in the second functional, once it is predicted to gain under 4 meV more in the first or 8 meV in the second, and that gain is counted. One that runs out of steps may have up to 50 meV left. The size correction (after Kumagai and Oba) uses a static permittivity of 4.7 to 5.0 by axis. Of three sites it is on the one that is lowest at a charge of +1, by 0.18 and 0.22 eV in PBEsol. Its other charges were started only there, and on another site its levels may differ. Of the four sites that O has, only three were calculated.", "VASP then ran HSE06 on three of the defect's structures and on the perfect cell, with the atoms held. Those are the states that were stable in r²SCAN or might become so, and the hybrid hasn't tested any other charge. The valence-band top is the perfect cell's highest level, moved by r²SCAN's step from its k-point to the true top, and the gap of 7.0 eV is HSE06's by our DFT code.", "As the Fermi level rises through the gap, the defect's charge goes from +1 to −1. (+1/−1) lies 4.27 eV above the valence-band top and 2.70 eV below the conduction-band bottom. It takes more than one electron at once, but there the charge 0 lies 0.04 eV higher, so near that a negative U isn't shown.", "Counting from the valence-band top, the study from r²SCAN's energies, in the same gap, has (+1/−1) at 4.23 eV.", "At a charge of +1, it has 1 Si at 1.73 Å and 1 Ge at 1.92 Å, where O had 1 Si at 1.62 Å and 1 Ge at 1.73 Å. At a charge of −1, it has 1 Si at 1.69 Å, where O had 1 Si at 1.62 Å and 1 Ge at 1.73 Å, and lies 1.4 Å off the site.", "HSE06 often makes so wide a gap too narrow, by a few tenths of an eV or, in the widest, by over 2 eV, so levels may lie further from one edge or both than is given, and one just inside the true gap may be missed."]}, "run_times": {"this_property": ["Our DFT code, r²SCAN single point (36 atoms, 36 k-points): 25 s on 4 vCPUs (AMD EPYC).", "Our DFT code, HSE06 single point with band energies (36 atoms, 16 k-points, bands at 1 k-point): 73 s on 16 vCPUs (AMD EPYC).", "Our DFT code, r²SCAN single point with band energies (36 atoms, 45 k-points, bands at 4 k-points): 38 s on 4 vCPUs (AMD EPYC).", "Our DFT code, r²SCAN DFPT Γ-point phonons, permittivity and Born charges with their ground state (36 atoms, 36 k-points, 36-point k-mesh for the density and further k-points of its own for the field's response): 1.9 min on 16 vCPUs (AMD EPYC).", "pydefect, finite-size charge corrections, 13 runs: 2 to 3 s each on 4 vCPUs (AMD EPYC), summing to 34 s.", "Its runs, timed or not, include those on the perfect crystal, and the semilocal search for the defect's structures."]}}